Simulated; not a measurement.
{"property": "binding energies and charge levels of a defect pair", "host": "4H-SiC", "formula": "SiC", "space_group": "P6_3mc", "defect": "S on a site of C next to an interstitial H", "symbol": "S_C–H_i", "method": "The defects' values and the gaps are calculated by DFT, and not measured. The main ones are the hybrid HSE06's, with r²SCAN's beside them where those were obtained. The program is the DFT code, a plane-wave PAW code, at 420 eV, with one mean-value k-point in each supercell. In every functional the cell is held at r²SCAN's lattice, and the host's sites and the distances between them are r²SCAN's. At each charge r²SCAN relaxed many starts in the small cell (sites, bonds made or broken, spins and random moves), and the best of those in the main cell. HSE06 then relaxed the best few at the charges that might be stable, with further starts where a carrier might settle on one atom. In the main cell the lowest states' energies add r²SCAN's change from that k-point to a 2×2×2 mesh. Charged cells have Kumagai and Oba's correction (Phys. Rev. B 89, 195205), by our own code, with the static permittivity. Band edges are the perfect crystal's in the same functional, a hybrid's from a coarse mesh plus r²SCAN's change to a fine one, and they aren't shifted to the measured gap. As a check of the size, r²SCAN's lowest structures were relaxed again in the large cell. There is no spin–orbit coupling, dispersion term or vibrational energy. Each run's spin is collinear and fixed. Open shells with no net spin were tried only on dangling bonds in a covalent crystal, or where some moments had turned over by themselves. Holes on separate anions were mostly tried only with parallel spins, so their net spin is undecided.", "known_error": "Against 60 measured levels of pairs, most of them in Si and none a deep one in an oxide, this method's HSE06 missed by 0.09 eV on average and by at most 0.42, so close levels or spins may be in the wrong order, and 14 of the 60 came out metastable or at or beyond a band's edge. Against 18 measured binding energies HSE06 missed by 0.21 eV on average and by at most 0.74, nearly always binding too strongly. Other functionals' values weren't checked against measurements. Levels in wide-gap oxides and nitrides are probably less sure, since they move with the share of exact exchange. The large cell moved about 95% of r²SCAN's levels and bindings by 0.09 eV or less, though it tends to move a layered host's further. Searching 61 defects again, with three times the random moves, found a lower state in HSE06 for 5 of them, by 0.2 to 0.5 eV, and at 7 of 183 stable charges.", "definitions": "The two parts are nearest neighbours of their kinds of site, and an interstitial lies beside its partner or on an atom beside it. A binding energy is the separate parts' energy less the pair's, so it's positive where they attract. At a fixed charge the parts share it in the cheapest way that their counted states allow, which may leave a hole (h⁺) or an electron (e⁻) to the crystal. At a given Fermi level each has its own stable charge, and electrons come and go at that level. A neutral defect is the lowest of its neutral state and its charged ones with their carriers given to the crystal, at the band's edge or self-trapped. Each charge has the lowest sites, shape and spin that were found for it, so a level may join states on unlike sites. Levels are thermodynamic. Stable charges, structures and unlabelled values are HSE06's. A level at or just beyond an edge is of a localised state, and may lie inside the real gap, above all where HSE06's is too narrow. Another functional's values are for the same charges, from its own valence band, and may lie outside its own gap. They're left out where no such state was obtained in it, or its lowest isn't counted. A state isn't counted if a carrier has over 30% of its weight spread on the far half of the atoms, so shallow, hydrogen-like levels are missing, and such a donor or acceptor shows as charged across the gap. Nor is one in which the host breaks down at an extreme charge, by joining its anions with more holes than the parts bring or by further atoms leaving their sites, though most that have a milder charge's shape do count, as do most pairs with v_O at +2. Such states weren't searched in full. A state's energy is its cell's less the perfect cell's, with its electrons exchanged at the valence band's top and no reservoir for its atoms. Its nearest atoms are in Å from its middle. An atom's moment is the spin in its share of the cell, which can be a neighbour's dangling bond's. A small v is a vacancy.", "notes_with_values_in_HSE06_unless_they_name_another_method": ["Some of these results are doubtful; see the notes after them."], "band_gap_eV": {"HSE06": 3.14, "r2SCAN": 2.6}, "binding_energies": {"at_fixed_charge": [{"reaction": "S_C(+2) + H_i(+1) → S_C–H_i(+3)", "binding_eV": {"HSE06": -0.78, "r2SCAN": -0.78, "r2SCAN_in_the_large_cell": -0.77}}, {"reaction": "S_C(+2) + H_i(-1) → S_C–H_i(+1)", "binding_eV": {"HSE06": 1.69, "r2SCAN": 1.64, "r2SCAN_in_the_large_cell": 1.61}}], "by_fermi_level_in_HSE06": [{"fermi_level": "the valence band's top", "reaction": "S_C(+2) + H_i(+1) → S_C–H_i(+3)", "binding_eV": {"HSE06": -0.78}}, {"fermi_level": "mid-gap", "reaction": "S_C(+2) + H_i(+1) + 2 e⁻ → S_C–H_i(+1)", "binding_eV": {"HSE06": 1.29}}, {"fermi_level": "the conduction band's bottom", "reaction": "S_C(0) + H_i(-1) → S_C–H_i(+1) + 2 e⁻", "binding_eV": {"HSE06": 0.75}}], "between_neutral_defects_in_HSE06": {"binding_eV": {"HSE06": 2.7}, "with_their_carriers_in_the_crystal": []}}, "stable_charges_in_HSE06": [3, 1], "charge_transition_levels": [{"transition": "(+3/+1)", "above_valence_band_eV": {"HSE06": 0.54, "r2SCAN": 0.13, "r2SCAN_in_the_large_cell": 0.15}, "below_conduction_band_in_HSE06_eV": 2.6}], "levels_of_metastable_charges_between": [{"transition": "(+3/+2)", "above_valence_band_eV": {"HSE06": 1.28, "r2SCAN": 0.81}, "below_conduction_band_in_HSE06_eV": 1.86}], "parts_alone": {"S_C": {"stable_charges_in_HSE06": [2, 1, 0], "charge_transition_levels": [{"transition": "(+2/+1)", "above_valence_band_eV": {"HSE06": 2.57, "r2SCAN": 2.08, "r2SCAN_in_the_large_cell": 2.08}, "below_conduction_band_in_HSE06_eV": 0.57}, {"transition": "(+1/0)", "above_valence_band_eV": {"HSE06": 2.77, "r2SCAN": 2.35, "r2SCAN_in_the_large_cell": 2.34}, "below_conduction_band_in_HSE06_eV": 0.37}]}, "H_i": {"stable_charges_in_HSE06": [1, -1], "charge_transition_levels": [{"transition": "(+1/-1)", "above_valence_band_eV": {"HSE06": 1.77, "r2SCAN": 1.34, "r2SCAN_in_the_large_cell": 1.34}, "below_conduction_band_in_HSE06_eV": 1.37}], "levels_of_metastable_charges_between": [{"transition": "(+1/0)", "above_valence_band_eV": {"HSE06": 2.34, "r2SCAN": 1.88, "r2SCAN_in_the_large_cell": 1.88}, "below_conduction_band_in_HSE06_eV": 0.8}, {"transition": "(0/-1)", "above_valence_band_eV": {"HSE06": 1.2, "r2SCAN": 0.81, "r2SCAN_in_the_large_cell": 0.8}, "below_conduction_band_in_HSE06_eV": 1.94}]}}, "states": [{"method": "HSE06, with r²SCAN's change to the finer mesh in its energy", "charge": 3, "stable_for_fermi_levels_eV": [0.0, 0.54], "net_spin_μB": 0, "structure": "One H lies between the sites, with 1 C at 1.12 Å. One S lies on a 4-fold site of C, with 4 Si at 2.18 to 2.21 Å. Those two atoms are 2.90 Å apart.", "energy_eV": {"HSE06": -667.227}, "of_which_Kumagai_Oba_correction_eV": 1.712, "nearest_atoms": ["H 0.28 -0.74 1.21", "S -0.28 0.74 -1.21", "C 1.24 -0.19 1.32", "Si 1.32 -2.06 2.04", "Si -0.35 0.84 2.02", "C -0.26 -2.81 1.36", "Si 1.52 -0.28 -0.54", "Si -0.28 2.79 -0.46", "Si -2.06 -0.28 -0.46", "C -1.83 -0.15 1.38", "Si -0.28 0.74 -3.43", "Si -1.83 -1.95 2.01"]}, {"method": "HSE06, with r²SCAN's change to the finer mesh in its energy", "charge": 2, "stable_for_fermi_levels_eV": null, "net_spin_μB": 1, "structure": "One H lies between the sites, with 3 Si at 1.77 to 2.00 Å and 2 C at 1.93 to 1.99 Å. One S lies on a 4-fold site of C, with 4 Si at 2.18 to 2.24 Å. Those two atoms are 4.00 Å apart. Its largest moments, in μB, are 0.39 on H.", "energy_eV": {"HSE06": -665.942}, "of_which_Kumagai_Oba_correction_eV": 0.795}, {"method": "HSE06, with r²SCAN's change to the finer mesh in its energy", "charge": 1, "stable_for_fermi_levels_eV": [0.54, 3.13], "net_spin_μB": 0, "structure": "One H lies between the sites, with 1 Si at 1.50 Å. One S lies on a 4-fold site of C, with 4 Si at 2.17 to 2.35 Å. Those two atoms are 3.85 Å apart.", "energy_eV": {"HSE06": -666.154}, "of_which_Kumagai_Oba_correction_eV": 0.238, "nearest_atoms": ["H 0.00 1.80 0.68", "S 0.00 -1.80 -0.68", "Si 0.00 0.41 0.12", "Si -1.52 2.60 -0.03", "Si 1.52 2.61 -0.03", "C -1.56 2.60 1.87", "C 1.56 2.60 1.87", "Si 1.75 -2.86 0.04", "Si -1.75 -2.86 0.04", "Si 0.00 -1.85 -2.86", "C 0.00 3.52 -0.70", "C 0.00 -0.08 1.91", "C 1.60 0.83 -0.71", "C -1.60 0.82 -0.71", "Si 0.00 3.48 2.48", "Si -1.55 0.82 2.51", "Si 1.55 0.82 2.51"], "next_state_found": {"method": "HSE06, with r²SCAN's change to the finer mesh in its energy", "higher_by_eV": {"HSE06": 0.12}, "net_spin_μB": 0, "structure": "One H lies between the sites, with 1 Si at 1.51 Å. One S lies on a 4-fold site of C, with 4 Si at 2.17 to 2.32 Å. Those two atoms are 3.83 Å apart."}}, {"method": "HSE06, with r²SCAN's change to the finer mesh in its energy", "charge": 0, "stable_for_fermi_levels_eV": null, "net_spin_μB": 1, "structure": "One H lies between the sites, with 2 Si at 1.52 to 1.85 Å. One S lies on a 4-fold site of C, with 4 Si at 2.16 to 2.33 Å. Those two atoms are 3.83 Å apart. Its largest moments, in μB, are 0.24 on Si.", "energy_eV": {"HSE06": -663.022}, "of_which_Kumagai_Oba_correction_eV": 0}, {"method": "HSE06, with r²SCAN's change to the finer mesh in its energy", "charge": -1, "stable_for_fermi_levels_eV": null, "net_spin_μB": 0, "structure": "One H lies between the sites, with 3 Si at 1.53 to 1.86 Å. One S lies on a 4-fold site of C, with 4 Si at 2.14 to 2.52 Å. Those two atoms are 3.82 Å apart. Of the host's other atoms, these have drawn together: Si–Si from 3.08 to 2.53 Å, Si–Si from 3.08 to 2.52 Å and Si–Si from 3.08 to 2.52 Å.", "energy_eV": {"HSE06": -659.875}, "of_which_Kumagai_Oba_correction_eV": 0.039}, {"method": "HSE06, with r²SCAN's change to the finer mesh in its energy", "charge": -2, "stable_for_fermi_levels_eV": null, "net_spin_μB": 1, "structure": "One S lies on a 4-fold site of C, with 4 Si at 2.15 to 2.45 Å and 1 H at 2.29 Å. One H lies between the sites, with 4 Si at 1.83 to 1.86 Å. Those two atoms are 2.29 Å apart. Of the host's other atoms, these have drawn together: Si–Si from 3.08 to 2.53 Å, Si–Si from 3.08 to 2.50 Å and Si–Si from 3.08 to 2.53 Å. Its largest moments, in μB, are 0.22 on Si.", "energy_eV": {"HSE06": -655.711}, "of_which_Kumagai_Oba_correction_eV": 0.362}], "search": {"charges_tried": [-3, -2, -1, 0, 1, 2, 3, 4, 5], "r2SCAN_relaxations_in_the_small_cell": 566, "r2SCAN_relaxations_in_the_main_cell": 51, "HSE06_relaxations": 14}, "host_crystal": {"lattice": "relaxed in r²SCAN", "primitive_cell_Å": ["3.0775 0.0000 0.0000", "-1.5388 2.6652 0.0000", "0.0000 0.0000 10.0765"], "atoms_Å": ["Si 0.0000 0.0000 10.0762", "Si 0.0000 0.0000 5.0380", "Si 0.0000 1.7768 2.5194", "Si 1.5388 0.8884 7.5577", "C 0.0000 0.0000 1.8885", "C 0.0000 0.0000 6.9268", "C 0.0000 1.7768 4.4143", "C 1.5388 0.8884 9.4526"], "static_permittivity_in_r2SCAN_xx_yy_zz": [9.7, 9.7, 10.4], "supercells": {"small": {"atoms": 96, "nearest_image_Å": 10.7}, "main": {"atoms": 160, "nearest_image_Å": 12.3, "matrix": [[0, 4, 0], [2, -1, -1], [-5, -2, 0]], "k_point": [0.188, 0.145, 0.25]}, "large": {"atoms": 320, "nearest_image_Å": 15.9}}}, "notes_on_the_results": {"notes_with_values_in_HSE06_unless_they_name_another_method": ["S_C–H_i(+3) was, in r²SCAN, 0.16 eV lower with its parts further apart, which isn't counted."]}, "run_times": ["search of many r²SCAN relaxations, four at a time, in the small cell, 13 runs (96 to 97 atoms): 532 to 2,129 s each on 16 vCPUs (AMD EPYC, Intel Xeon).", "r²SCAN relaxation, in the main cell, 52 runs: 25 to 163 s each on 8 vCPUs (AMD EPYC, Intel Xeon).", "HSE06 band edges, in the primitive cell (8 atoms): 8 s on 32 vCPUs (AMD EPYC).", "r²SCAN band edges, in the primitive cell, 2 runs (8 atoms): 6 to 10 s each on 32 vCPUs (AMD EPYC).", "HSE06 relaxation, in the main cell, 15 runs: 5 to 11 s each on one H100.", "r²SCAN single point, in the main cell on 2×2×2 k-points, 22 runs: 24 to 87 s each on 16 vCPUs (AMD EPYC).", "r²SCAN single point, in the main cell, 9 runs: 21 to 41 s each on 8 vCPUs (AMD EPYC).", "r²SCAN relaxation, in the large cell: 31 s on 32 vCPUs (AMD EPYC).", "r²SCAN relaxation, in the large cell, 4 runs: 5 to 7 s each on one H100."]}